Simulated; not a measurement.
{"formula": "SrAgAl", "space_group": "P2_1/c", "property": "optical response and colour of a metal", "method": {"name": "r²SCAN", "program": "dft", "known_error": "In our tests on 21 metals, its reflectance near 633 nm missed the measured one by 4 percentage points in the median, but by 19 to 28 in copper, TiN and AuAl₂, and in an earlier test by 38 in VN."}, "notes": ["The spectrum is that of independent particles, without local fields or spin–orbit coupling. The free electrons' damping isn't calculated, but taken as 0.1 eV. The transitions between bands are smeared by 0.1 eV, and their lifetimes, which would smooth peaks and dips, are left out.", "A reflectance is a flat surface's at normal incidence, and the colour is that of its mirror reflection in daylight. They and ε are means over polarisations. The film is free-standing and has that mean ε, and the sunlight is AM1.5G. The sphere is far smaller than the wavelength, and a value for a range is a mean over photon energy.", "r²SCAN puts the filled d bands of Ag too high, so any transitions from them begin too low, in a true metal by some tenths of an eV.", "The lowest plasmon is taken as the first energy at which ε₁ rises through zero with an ε₂ under 2, or under 5 if that zero is sharp. The strongest peak of energy loss can lie far higher. Over 8 eV ε₁ often grazes zero, so the plasmon can be many eV wide, and another zero could have counted. Its energy hasn't been tested against measurement."], "structure": {"cell": {"a": 6.389, "b": 6.577, "c": 8.333, "beta": 117.75}, "sites": [["Sr", "4e", 0.2117, 0.1392, 0.3899], ["Ag", "4e", 0.382, 0.6025, 0.3062], ["Al", "4e", 0.2266, 0.624, 0.5515]], "relaxed_in": "r²SCAN", "starting_structure": "a calculated one from the Alexandria database"}, "values": {"unscreened_plasma_energy_of_free_electrons_eV": 2.94, "least_unscreened_plasma_energy_over_polarisations_eV": 2.43, "polarisation_of_plasmon_and_onset": "in the direction in which the crystal conducts best", "lowest_plasmon_eV": 9.91, "interband_onset_eV": null, "reflectance_percent": {"450 nm": 53, "550 nm": 59, "633 nm": 66, "650 nm": 66}, "permittivity_at_633_nm": {"ε1": -9.8, "ε2": 13}, "interband_ε2": {"0.5 eV": 51, "0.75 eV": 50, "1 eV": 40, "1.25 eV": 36, "1.5 eV": 27, "2 eV": 12, "3 eV": 6.6, "5 eV": 3.9}, "plasmonic_quality_−ε1/ε2_at_633_nm": 0.75, "colour_CIELAB": {"L*": 82, "a*": 1, "b*": 6, "C*": 6}, "sunlight_absorbed_by_an_opaque_piece_percent": 37, "daylight_through_a_10_nm_film_percent": 36, "width_of_hyperbolic_range_eV": 0.0, "absorption_of_a_small_sphere_in_water_um2_per_um3": {"400 to 700 nm": 29, "700 to 1350 nm": 4.6}, "mean_interband_ε2_from_800_to_2500_nm": 41}, "ground_state": {"method": "r²SCAN", "program": "dft", "energy_above_hull_meV_per_atom": 19, "magnetic_order": "none"}, "notes_on_the_results": {"notes": ["The free electrons' plasma energy is 2.94 eV (3.4 at 28° from a, 2.9 along b and 2.4 at 56° from c). The plasmon is given for light polarised in the direction in which the crystal conducts best. With the transitions between bands, the lowest plasmon lies at 9.91 eV, where that polarisation's ε₁ rises through zero and ε₂, with the free electrons' part, is 0.88.", "For light polarised in the direction in which the crystal conducts best, the ε₂ of the transitions between bands is already over 1 at 0.3 eV, the lowest energy that is looked at, so no onset is given. A clear window, in which it stays under 1 just above the plasmon, is looked for only where the plasmon lies under 5 eV.", "The absorption of a small sphere of it in water has no strong, clear peak between 0.5 and 5 eV, but rises to 95 μm² per μm³ by 5 eV. The sphere's plasmon needs ε₁ near −3.5 and a small ε₂.", "From 0.40 eV to 1.24 eV, ε₁ is negative for one polarisation and positive for another. But to count as hyperbolic it has to be larger in size than ε₂ in both, and no such range is 0.05 eV wide. Within that stretch it comes nearest at 0.84 eV, where ε is −19 + 57i at 21° from a and 18 + 53i at 49° from c."]}, "run_times": {"this_property": ["r²SCAN single point with independent-particle optics (12 atoms, 192 k-points, 96-point k-mesh for the optics, 171 bands, k·p interpolation between the k-points): 50 s on 16 vCPUs (AMD EPYC)."]}}